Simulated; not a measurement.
{"formula": "Y2VCoSi2C", "space_group": "Cm", "property": "plasma frequency and Fermi velocity", "method": {"name": "r²SCAN", "program": "The DFT code and BoltzTraP2 26.3.1", "known_error": "In our tests on 28 metals, its plasma frequencies missed the measured ones by 13% in the median and were mostly too high, most of all in the magnets Fe and FeSn, at 1.7 and 2.6 times the measured."}, "notes": ["BoltzTraP2 interpolated the bands from 516 irreducible k-points. The sums over the Fermi surface are at 300 K, without spin–orbit coupling. The plasma frequency is Drude's, unscreened. All electrons are taken to have one mean free path λ, which isn't calculated. Correlations that make electrons heavier are left out.", "The remaining notes are on the crystal's structure and ground state.", "r²SCAN puts the magnetic metals Cr, Fe and Co too low in energy beside many of their compounds, so one that has been made can seem unstable, most of all where that element is among its competing phases."], "structure": {"cell": {"a": 10.771, "b": 3.852, "c": 6.916, "beta": 128.36}, "sites": [["Y", "2a", 0, 0, 0], ["Y", "2a", 0.1321, 0, 0.5858], ["V", "2a", 0.3673, 0, 0.2057], ["Co", "2a", 0.7699, 0, 0.3796], ["Si", "2a", 0.4069, 0, 0.5895], ["Si", "2a", 0.7018, 0, 0.9798], ["C", "2a", 0.5695, 0, 0.2963]], "relaxed_in": "r²SCAN", "starting_structure": "a calculated one from the Open Quantum Materials Database"}, "values": {"plasma_frequency_eV": 1.63, "rms_fermi_velocity_1e5_m_per_s": 1.93, "resistivity_times_mean_free_path_1e-16_ohm_m2": 38.7, "lowest_plasma_frequency_eV": 1.01, "highest_plasma_frequency_eV": 2.01, "resistivity_times_mean_free_path_along_best_axis_1e-16_ohm_m2": 26.7, "resistivity_times_mean_free_path_along_worst_axis_1e-16_ohm_m2": 88.3}, "ground_state": {"method": "r²SCAN", "program": "dft", "energy_above_hull_meV_per_atom": 63, "magnetic_order": "none"}, "notes_on_the_results": {"notes": ["The plasma frequency is 2.01 eV along b, 1.72 along c and 1.01 normal to the bc plane, with a root mean square of 1.63. On their own k-mesh, these sums have 0.44 states per eV and atom at the Fermi level.", "The resistivity times λ is 26.7 × 10⁻¹⁶ Ω m² along b, 34.9 at 3° from c and 88.3 at 3° from the normal to the bc plane, with a harmonic mean of 38.7."]}, "run_times": {"this_property": ["r²SCAN single point with band energies, 3 runs (7 atoms, 400 k-points): from 14 s (bands at 516 k-points) to 16 s (bands at 186 k-points) on 16 vCPUs (AMD EPYC), summing to 44 s.", "BoltzTraP2, band interpolation and Boltzmann transport, 2 runs (7 atoms, 4 bands): 3 s (186 irreducible k-points) and 3 s (516 irreducible k-points) on 4 vCPUs.", "Together these used 12 vCPU-minutes."]}}